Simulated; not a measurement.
{"formula": "AsI3F6", "space_group": "P-1", "property": "band gap", "method": {"name": "HSE06, without phonons or spin–orbit coupling, but for the values that name the coupling", "program": "dft", "known_error": ""}, "notes": ["HSE06's band edges were sought on its k-mesh, at points where the ground state's bands lie at or near their edges, and where its own levels pointed to a narrower gap. So a place that symmetry doesn't fix is usually taken from those bands, and is only rough.", "The change that spin–orbit coupling makes to the gap is from HSE06 made self-consistent with it.", "Coordinates of k are in the reciprocal axes of the conventional cell."], "values": {"band_gap_eV": 2.32, "gap_type": "indirect", "valence_top_at": "zone-boundary point k = (0.5, 0, 0.5)", "conduction_bottom_at": "near k = (0.25, 0.34, −0.27)", "least_direct_gap_eV": 2.4, "least_direct_gap_at": "zone-boundary point k = (0.5, 0, 0.5)", "band_gap_with_spin_orbit_eV": 2.25, "least_direct_gap_with_spin_orbit_eV": 2.34}, "structure": {"cell": {"a": 5.667, "b": 7.933, "c": 10.324, "alpha": 90.88, "beta": 77.01, "gamma": 78.87}, "sites": [["As", "2i", 0.0466, 0.2306, 0.1912], ["I", "2i", 0.2712, 0.2371, 0.5323], ["I", "2i", 0.3155, 0.159, 0.7797], ["I", "2i", 0.405, 0.6268, 0.166], ["F", "2i", 0.0259, 0.0425, 0.2756], ["F", "2i", 0.078, 0.4187, 0.1089], ["F", "2i", 0.1643, 0.8104, 0.8965], ["F", "2i", 0.1845, 0.6539, 0.6835], ["F", "2i", 0.2688, 0.269, 0.2772], ["F", "2i", 0.2873, 0.1135, 0.0681]], "relaxed_in": "r²SCAN+rVV10", "starting_structure": "a measured one from the Crystallography Open Database"}, "ground_state": {"method": "r²SCAN+rVV10", "program": "dft", "energy_above_hull_meV_per_atom": 6, "band_gap_eV": 1.55, "band_gap_with_spin_orbit_eV": 1.51, "magnetic_order": "none"}, "notes_on_the_results": {"notes": ["The remaining notes are on the crystal's structure and ground state.", "Its volume ends 8% smaller than in the measured structure from which it began. The calculation leaves out thermal and zero-point expansion."]}, "run_times": {"this_property": ["HSE06 single point with band energies (20 atoms, 24 k-points, bands at 7 k-points): 40 s on 32 vCPUs (Intel Xeon).", "HSE06 single point with band energies (20 atoms, 12 k-points, bands at 2 k-points): 25 s on 16 vCPUs (Intel Xeon).", "HSE06+SOC single point with band energies (20 atoms, 12 k-points, bands at 2 k-points): 1.9 min on 32 vCPUs (Intel Xeon).", "Together these used 89 vCPU-minutes."]}}